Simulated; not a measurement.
{"material": "amorphous Al₆₃Y₃₇ oxide", "family": "silicate glasses and oxynitrides", "design": {"base": "Al", "second": "Y", "second_percent": 37, "third": null, "third_percent": 0, "fourth": null, "fourth_percent": 0, "nitrogen": 0}, "nominal_atomic_percent": {"Al": 25.2, "O": 60.0, "Y": 14.8}, "method": "One cell of this glass, which learned potentials quenched from the melt and DFT then relaxed. One cell's values scatter about the glass's. Springs kept the hot anions from pairing. So fast a quench leaves more disorder than a real glass has, and the composition may really crystallise or unmix. VASP then calculated the cells in r²SCAN+rVV10 at one k-point, without spin. A learned potential proposes how the ions follow a strain or a field, and directions in which it slides are pinned. That can leave one cell's modulus a fifth too high. The moduli are Voigt's averages, an upper bound. Neighbours are counted within 1.32 times the cation's usual distance to its three nearest anions, and their means are over the cations. The mean bond length averages each kind of bond's median. The formation energy is from the elements' crystals and molecules, with no correction. The electrons' responses are plain r²SCAN's. The spectrum is of independent electrons on a finer mesh, with the empty bands raised by HSE06's shift. Tauc's line is fitted where α is 30,000 to 200,000 per cm, and no gap is given where it ends well below the cells' lowest transitions. The index is at 633 nm, from ε∞ in a finite field, with that spectrum's dispersion.", "check_against_measurements": {"summary": "Against measurements on dense films and bulk glasses of oxides and oxynitrides, this method's mean error, and its root-mean-square error in a change, were: density 1% low and 5% (45 cases); Young's modulus 18% low and 21% (29 cases); index 1% high and 3% (34 cases); dielectric constant κ 3% low and 37% (76 cases); Tauc gap 13% low and 23% (31 cases, and 1 with no value). Over amorphous materials of all sorts, they were 1% high and 2% for 50 bond lengths, and 1% high and 13% for 53 coordination numbers. No formation energy or thermal conductivity was compared.", "properties": {"density": {"bar": "met", "least_change_taken_as_resolved": "12%"}, "Young's modulus": {"bar": "missed, with an error in a change of 21% (23% among films), against a bar of 11% and 64% for predicting no change", "least_change_taken_as_resolved": "26%"}, "refractive index": {"bar": "missed, with an error in a change of 4.1% among films, against a bar of 3.5% and 19% for predicting no change", "least_change_taken_as_resolved": "7%"}, "dielectric constant κ": {"bar": "missed, with an error in a change of 37% (45% among films), against a bar of 15% and 90% for predicting no change", "least_change_taken_as_resolved": "45%"}, "Tauc gap": {"bar": "missed, with an error in a change of 23%, against a bar of 9% and 39% for predicting no change", "least_change_taken_as_resolved": "26%"}, "mean bond length": {"bar": "missed, with an error in a change of 2.7% among films, against a bar of 2% and 22% for predicting no change", "least_change_taken_as_resolved": "4%"}, "mean coordination number": {"bar": "missed, with an error in a change of 13% (15% among films), against a bar of 10% and 69% for predicting no change", "least_change_taken_as_resolved": "17%"}}}, "atoms_in_the_cell": {"Al": 25, "O": 60, "Y": 15}, "density_g_per_cm3": 4.113, "youngs_modulus_gpa": 141.76, "mean_coordination": 5.275, "mean_bond_length_angstrom": 2.036, "formation_energy_ev_per_atom": -3.488, "static_dielectric_constant": 14.536, "refractive_index": 1.814, "tauc_gap_ev": 5.791, "bulk_modulus_gpa": 111.431, "shear_modulus_gpa": 55.032, "electronic_dielectric_constant": 3.224, "hse06_gap_between_levels_at_gamma_ev": 5.516, "failures": [], "structure_from_the_learned_potential": {"cubic_cell_side_angstrom": 10.647, "positions_angstrom": {"Al": [[4.945, 7.4, 10.144], [0.807, 6.705, 2.96], [4.715, 2.776, 2.254], [4.751, 7.709, 6.87], [9.342, 5.425, 0.764], [5.989, 4.566, 6.675], [2.466, 6.927, 9.084], [6.243, 4.973, 1.034], [2.862, 4.554, 7.041], [0.602, 7.513, 0.238], [7.334, 5.876, 9.145], [6.838, 3.426, 3.88], [9.512, 9.877, 0.797], [1.842, 9.657, 2.321], [7.298, 9.539, 6.022], [4.357, 10.192, 1.247], [9.521, 9.226, 3.908], [6.884, 0.603, 1.163], [9.259, 1.561, 3.325], [5.468, 6.1, 4.449], [1.755, 1.887, 2.509], [1.252, 0.557, 0.018], [1.559, 1.988, 7.597], [2.851, 4.693, 3.75], [5.404, 9.369, 3.696]], "O": [[6.945, 1.55, 10.174], [6.246, 9.904, 2.253], [2.78, 1.193, 6.509], [3.849, 9.221, 2.734], [8.404, 8.521, 5.095], [5.773, 7.654, 3.788], [9.515, 4.455, 6.339], [4.456, 5.24, 3.346], [2.392, 6.73, 4.044], [1.703, 5.133, 2.428], [10.134, 0.357, 10.04], [0.388, 10.442, 1.578], [3.461, 8.685, 6.199], [0.639, 8.89, 4.008], [6.302, 8.526, 7.058], [1.797, 3.636, 8.174], [7.799, 5.734, 1.501], [2.224, 6.148, 7.472], [10.202, 3.929, 0.642], [3.035, 3.023, 2.951], [1.541, 2.134, 0.787], [10.416, 6.176, 4.363], [8.952, 8.991, 2.316], [7.178, 5.611, 7.444], [9.432, 2.99, 8.536], [6.416, 4.574, 9.942], [0.993, 9.608, 6.844], [0.285, 2.045, 6.33], [1.657, 7.946, 1.699], [1.778, 0.905, 8.965], [5.38, 2.431, 4.053], [9.468, 0.258, 4.474], [8.411, 1.255, 1.842], [5.503, 6.613, 1.112], [8.964, 5.748, 9.697], [10.346, 6.591, 1.549], [8.154, 10.467, 7.319], [0.255, 2.251, 3.356], [2.686, 10.333, 0.718], [4.456, 3.885, 7.45], [9.817, 8.42, 10.422], [5.064, 1.209, 1.318], [7.75, 9.915, 0.194], [8.461, 2.831, 4.263], [6.379, 3.608, 2.151], [6.767, 4.959, 4.848], [3.412, 6.494, 10.541], [6.692, 7.443, 9.643], [4.947, 0.596, 8.229], [10.095, 7.178, 7.256], [4.242, 3.68, 0.64], [4.882, 6.102, 6.11], [5.983, 10.327, 5.077], [5.024, 9.14, 10.637], [1.062, 6.015, 9.921], [2.258, 4.266, 5.372], [1.562, 8.458, 9.345], [2.26, 0.44, 3.34], [4.129, 7.726, 8.535], [6.616, 2.854, 6.655]], "Y": [[0.091, 3.979, 4.726], [10.162, 9.156, 8.359], [6.546, 9.897, 8.973], [8.716, 2.19, 6.737], [1.461, 7.6, 5.828], [7.297, 7.985, 1.325], [10.449, 4.99, 8.304], [1.97, 4.257, 0.45], [9.099, 2.263, 10.465], [8.636, 6.404, 5.827], [4.929, 1.504, 6.027], [5.219, 2.688, 9.547], [3.649, 7.037, 2.182], [2.985, 9.933, 8.068], [1.072, 0.342, 5.144]]}}, "structure_relaxed_by_dft": {"cubic_cell_side_angstrom": 10.621, "positions_angstrom": {"Al": [[4.928, 7.38, 10.114], [0.795, 6.703, 2.953], [4.719, 2.778, 2.283], [4.747, 7.687, 6.841], [9.301, 5.405, 0.774], [5.989, 4.546, 6.656], [2.451, 6.908, 9.059], [6.136, 4.907, 1.027], [2.863, 4.536, 7.027], [0.582, 7.507, 0.237], [7.315, 5.85, 9.131], [6.836, 3.396, 3.883], [9.462, 9.885, 0.805], [1.824, 9.633, 2.324], [7.298, 9.515, 6.004], [4.34, 10.171, 1.251], [9.512, 9.204, 3.9], [6.851, 0.599, 1.151], [9.257, 1.548, 3.305], [5.466, 6.076, 4.428], [1.771, 1.897, 2.492], [1.235, 0.562, 0.025], [1.546, 1.988, 7.591], [2.838, 4.713, 3.747], [5.389, 9.347, 3.689]], "O": [[6.914, 1.53, 10.134], [6.179, 9.893, 2.223], [2.769, 1.188, 6.511], [3.823, 9.2, 2.744], [8.409, 8.498, 5.088], [5.777, 7.635, 3.774], [9.498, 4.442, 6.317], [4.459, 5.222, 3.319], [2.401, 6.689, 4.033], [1.656, 5.111, 2.434], [10.085, 0.383, 10.028], [0.375, 10.436, 1.585], [3.461, 8.67, 6.169], [0.659, 8.86, 3.96], [6.303, 8.492, 7.029], [1.817, 3.626, 8.185], [7.74, 5.677, 1.485], [2.216, 6.125, 7.456], [10.188, 3.922, 0.638], [3.033, 3.04, 2.94], [1.592, 2.142, 0.766], [10.394, 6.188, 4.371], [8.907, 8.991, 2.318], [7.171, 5.588, 7.43], [9.432, 2.973, 8.507], [6.419, 4.53, 9.905], [0.984, 9.569, 6.812], [0.297, 2.05, 6.309], [1.648, 7.923, 1.685], [1.74, 0.879, 8.938], [5.362, 2.42, 4.06], [9.469, 0.258, 4.469], [8.394, 1.227, 1.829], [5.482, 6.598, 1.097], [8.947, 5.739, 9.68], [10.285, 6.591, 1.557], [8.144, 10.444, 7.303], [0.263, 2.252, 3.322], [2.665, 10.3, 0.72], [4.458, 3.856, 7.422], [9.784, 8.427, 10.402], [5.025, 1.234, 1.289], [7.709, 9.88, 0.19], [8.461, 2.811, 4.253], [6.406, 3.558, 2.16], [6.753, 4.929, 4.842], [3.399, 6.455, 10.505], [6.673, 7.42, 9.614], [4.921, 0.599, 8.22], [10.076, 7.153, 7.247], [4.325, 3.774, 0.699], [4.877, 6.079, 6.09], [5.993, 10.306, 5.058], [4.977, 9.124, 10.59], [1.045, 6.012, 9.903], [2.256, 4.253, 5.368], [1.551, 8.439, 9.314], [2.268, 0.452, 3.33], [4.117, 7.695, 8.502], [6.612, 2.838, 6.624]], "Y": [[0.085, 3.974, 4.693], [10.122, 9.153, 8.333], [6.519, 9.866, 8.95], [8.703, 2.171, 6.708], [1.447, 7.569, 5.819], [7.299, 7.928, 1.316], [10.427, 4.977, 8.284], [1.974, 4.277, 0.448], [9.044, 2.288, 10.436], [8.608, 6.387, 5.822], [4.913, 1.498, 6.032], [5.193, 2.666, 9.538], [3.645, 7.036, 2.171], [2.975, 9.902, 8.058], [1.098, 0.349, 5.139]]}}, "run_times": ["melt and quench on the learned potential PET-MAD-S 1.6 (with VASP's single points, to correct its pressure), 5 runs (100 atoms): 5,876 to 6,685 s each on 4 vCPUs (AMD EPYC).", "r²SCAN+rVV10 relaxation in VASP, 6 runs (100 atoms): 300 to 1,142 s each on 16 vCPUs (AMD EPYC).", "r²SCAN response to a field in VASP, 4 runs (100 atoms): 1,409 to 1,456 s each on 16 vCPUs (AMD EPYC).", "r²SCAN+rVV10 force constants in VASP, 4 runs (100 atoms): 420 to 791 s each on 16 vCPUs (AMD EPYC, Intel Xeon).", "r²SCAN+rVV10 elastic constants in VASP, 6 runs (100 atoms): 864 to 1,068 s each on 16 vCPUs (AMD EPYC).", "HSE06 levels in VASP, 4 runs (100 atoms): 139 to 313 s each on 16 vCPUs (AMD EPYC).", "r²SCAN optical spectrum in VASP, 4 runs (100 atoms): 475 to 845 s each on 16 vCPUs (AMD EPYC).", "melt and quench on the learned potential PET-MAD-S 1.6 (100 atoms): 8,279 s on 4 vCPUs (AMD EPYC)."]}